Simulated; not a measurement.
{"formula": "Rb2BiWO4(PO4)", "space_group": "Ibca", "property": "refractive index and optical absorption", "method": {"name": "r²SCAN by independent particles, moved to HSE06's gap, without excitons, local fields, phonons or spin–orbit coupling", "program": "dft", "known_error": "In our tests on 54 crystals with direct gaps over 1.2 eV, it missed the refractive index measured below the gap by 3% on average, while Abbe numbers were about a quarter too high, and absorption near the edge was often only half the measured."}, "notes": ["If p, d or f levels of Bi and W form a band edge, spin–orbit coupling mixes them, which can brighten a weak or forbidden transition, though not one that parity forbids, and can shrink the spread between polarisations.", "The onsets share the error of HSE06's gap. In our tests on 35 oxides of early transition metals to which it gave over 4 eV, HSE06's gap was always wider than the measured one, mostly an edge of absorption, by 1.0 eV on average.", "The remaining notes are on the crystal's structure and ground state.", "With spin–orbit coupling a gap in r²SCAN is usually too narrow, so it needn't be nearer the real one than the gap without."], "caution": "Some of these results are doubtful; see the notes after them.", "values": {"refractive_index_at_long_wavelengths": 1.79, "electronic_permittivity": 3.19, "refractive_index_at_589_nm": 1.82, "refractive_index_at_589_nm_by_polarisation": {"along a": 1.81, "along b": 1.84, "along c": 1.8}, "birefringence_at_long_wavelengths": 0.033, "birefringence_at_589_nm": 0.035, "abbe_number": 37, "onset_of_direct_absorption_at_1_per_μm_eV": 5.47, "onset_above_band_gap_eV": 0.18, "onset_of_direct_absorption_at_10_per_μm_eV": 5.62, "direct_absorption_at_589_nm_per_μm": 0, "efficiency_of_an_ideal_solar_cell_0.5_μm_thick_by_direct_absorption_percent": 0.0}, "structure": {"cell": {"a": 7.1, "b": 12.523, "c": 20.531}, "sites": [["Rb", "16f", 0.0342, 0.082, 0.1575], ["Bi", "8d", 0.25, 0.3319, 0], ["W", "8e", 0, 0.25, 0.3371], ["P", "8d", 0.25, 0.073, 0], ["O", "16f", 0.0618, 0.1392, 0.7881], ["O", "16f", 0.0813, 0.15, 0.0099], ["O", "16f", 0.2017, 0.2166, 0.3859], ["O", "16f", 0.2245, 0.0007, 0.5593]], "relaxed_in": "r²SCAN", "starting_structure": "a calculated one from the Materials Project"}, "ground_state": {"method": "r²SCAN", "program": "dft", "energy_above_hull_meV_per_atom": 0, "magnetic_order": "none"}, "notes_on_the_results": {"notes": ["Every transition is moved up by 0.84 eV, which makes the least direct gap 5.47 eV, as in HSE06. The band gap in HSE06 is 5.28 eV, and without phonons nothing is absorbed between the two.", "The transition across r²SCAN's least direct gap, at Γ, is weak: its Kane energy 2|p|²/m is 0.81 eV, as a mean over polarisations (2.4 along a, 0.00 along b and 0.00 along c). The first transition at that point whose mean Kane energy is 1 eV or more lies 0.44 eV higher.", "Some polarisation reaches 1 per μm at 5.47 eV, and at 5.59 eV all of them do, a spread of 0.13 eV. By axis, it is first reached at 5.47 eV along a, 5.59 eV along b and 5.53 eV along c.", "Up to 12 eV, the mean ε₂, smoothed by 0.1 eV, has peaks of 4.1 at 7.0 eV, 3.6 at 8.3 eV and 2.9 at 10.4 eV.", "Spin–orbit coupling, which is left out, narrows the least direct gap by 0.68 eV, and may move the onsets by as much.", "The remaining notes are on the crystal's structure and ground state.", "The ground state's band edges weren't searched for again with spin–orbit coupling, so its gap with that may be too wide.", "Without spin–orbit coupling, a wide gap in r²SCAN of an oxide of Bi is typically within about 10% of the measured edge of absorption."]}, "run_times": {"this_property": ["HSE06 single point with band energies (52 atoms, 9 k-points, bands at 6 k-points): 54 s on 32 vCPUs (AMD EPYC).", "r²SCAN single point with independent-particle optics (52 atoms, 24 k-points, 12-point k-mesh for the optics, 401 bands, k·p interpolation between the k-points): 72 s on 16 vCPUs (AMD EPYC).", "r²SCAN single point with independent-particle optics (52 atoms, 24 k-points, 1 k-point for the optics, 129 empty bands): 37 s on 16 vCPUs (AMD EPYC).", "Together these used 58 vCPU-minutes."]}}